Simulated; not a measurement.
{"step": "H in the N vacancy → the vacancy + H on a nearby anion, in a cell of charge +2", "site": "a vacancy of N", "place": "1.8 Å into the amorphous Si₃N₄ from interface 2, the N face, (000-1), of Al₀.₂₅Ga₀.₇₅N under Si₃N₄", "stack": "Si₃N₄ on the polar faces of Al₀.₂₅Ga₀.₇₅N", "series": ["the step H in the N vacancy → the vacancy + H on a nearby anion, in a cell of charge +2, at the N vacancy of amorphous Si₃N₄ in a stack of Si₃N₄ on the polar faces of Al₀.₂₅Ga₀.₇₅N, by its depth at interface 2, the N face, (000-1), of Al₀.₂₅Ga₀.₇₅N under Si₃N₄", "H in the N vacancy → the vacancy + H on a nearby anion, in a cell of charge +2, at the vacancy that N248 leaves in a stack of Si₃N₄ on the polar faces of Al₀.₂₅Ga₀.₇₅N, and in stacks of the same bonding, by the channel's share of Al"], "model": "The clean cell has 292 atoms and is 11.5 × 11.5 Å in the plane. It repeats 12 Å of Al₀.₂₅Ga₀.₇₅N and 11 Å of amorphous Si₃N₄, with no vacuum. In the plane the Al₀.₂₅Ga₀.₇₅N has r²SCAN's lattice constant of GaN (a = 3.184 Å). About a quarter of each plane's cations are Al, at random, but its band edges are an ordered alloy's. The film is one small network of about 3.0 g/cm³, which stands in for the glass. 10% of its atoms are H, which its band edges and permittivity leave out. Interface 1 has ten Ga–N and three Al–N bonds to the film. Interface 2 has seven N–Si bonds to the film, with three threefold N atoms left unbonded to it. Both faces' bonding was chosen by counting electrons, to fill every bond and to offset the crystal's polarisation. In r²SCAN the highest filled level, which lies mostly on N in the film, is 0.5 eV over the channel's valence edge. The cell has one twofold N atom, five fourfold N atoms and one fivefold Si atom. The cell has the bonds of a model of Si₃N₄ on the polar faces of GaN. That is one of 48 networks that were annealed by switching bonds under a model of springs, with 21 H atoms on chosen sorts of site. The learned potential PET-MAD relaxed the lowest, and r²SCAN chose among eight for a low energy, a clean gap, a small field in the channel and a usual density. The cell was aged until 47 anneals and pushes with PET-MAD proposed nothing that r²SCAN put 0.01 eV lower. r²SCAN then relaxed its atoms and its period. A real interface has many local structures, and this is only one.", "method": "Plane-wave PAW DFT in our DFT code, with waves that fade out about a cutoff of 510 eV and end at 561, the one k-point (¼, ¼, ¼) and 0.01 eV of Gaussian smearing. A model of springs sketched routes for this step, with its possible partners and the sides from which they meet. A learned potential followed those, and proposed 4 routes. The meta-GGA r²SCAN took a single point at each one's top, and relaxed the ends of each, with all atoms free in a fixed lattice. It ran a climbing-image nudged elastic band of five inner images on 2 of them, and the one with about the lowest top is given, with a preference for the named bonds and for low ends. The screened hybrid HSE06 then relaxed that route's ends and band again. The values in the double range-separated hybrid HISS are single points on HSE06's structures. A charge's periodic images are removed by this study's own solution of Komsa and Pasquarello's model for layered dielectrics. A band edge is the bulk's in the same functional, lined up by the potential in its layer. Every functional's start, top and end were solved with a search for lower electronic states. This is one step at one site of one model, and another mechanism can be lower. The energies have no vibrations, tunnelling or temperature.", "known_errors": "Against 10 measured activation energies of H₂'s reaction with dangling bonds and of the H's loss, with zero-point terms, HSE06 was 0.35 eV off on average (16% of their size). That missed our marks, but beat predicting no change between like cases. The others' mean misses were: HISS 0.36 eV (17%), r²SCAN 0.39 eV (18%). At the Si and Ge of a channel, its barriers counted from H₂ in the gas were on average 0.33 eV too low (21%), and its energies to free an H atom 0.48 eV too high (18%). Some of the measured barriers count from H₂ dissolved in the oxide, which could move that first error by 0.1 eV (6%) either way. Those are all in Si, SiGe, SiC or SiO₂, and no other material's, passivant's or step's energy was checked. In 162 cases drawn at random, a wider search from another seed found a top over 0.1 eV lower in r²SCAN for 11, by up to 1.05 eV (65% of its barrier). In 124 cases, VASP's r²SCAN barrier on the same structures differed by 0.01 eV on average (0.9%).", "notes": ["The two paths differ in whether Si219–N246 changes, so some of the functionals' spread may come from that."], "conventions": "The reaction energy is the end's less the start's. Each is this route's own local minimum, with the reactants or the products side by side, and their lowest form can lie well under it. Atoms keep their numbers in the clean stack, but for added ones and the site's own H, which follow those, and z runs across the layers. Each near atom is given in one periodic image, so a bond may cross the cell's edge. An IAO charge is an atom's charge in our DFT code's intrinsic atomic orbitals. This thin cell's gap is wider than the bulk's, so it can hold a carrier on atoms that it would leave in a thick layer.", "bonds_in_HSE06": {"broken": ["Si219–N246", "Si219–H293"], "formed": ["N246–H293"]}, "barrier_eV": {"HSE06": 3.13, "HISS": 3.3, "r²SCAN": 3.06}, "reverse_barrier_eV": {"HSE06": 1.35, "HISS": 1.42, "r²SCAN": 1.21}, "reaction_energy_eV": {"HSE06": 1.77, "HISS": 1.88, "r²SCAN": 1.86}, "agreement_of_the_functionals": {"spread_of_the_barrier": "0.24 eV, or 8% of HSE06's barrier", "all_give_the_reaction_energy_one_sign": true}, "paths": {"HSE06": {"distance_along_it_angstrom": [0.0, 0.63, 1.32, 2.01, 2.59, 3.23, 3.84], "uncorrected_energy_eV": [0.0, 0.14, 1.39, 3.13, 2.19, 1.89, 1.78], "lengths_angstrom": {"Si219–N246": [1.79, 1.79, 2.06, 2.42, 2.71, 2.57, 2.26], "Si219–H293": [1.47, 1.47, 1.44, 1.55, 2.0, 2.29, 2.32], "N246–H293": [2.64, 2.49, 2.09, 1.47, 1.03, 1.03, 1.05]}}, "r²SCAN": {"distance_along_it_angstrom": [0.0, 0.61, 1.33, 2.01, 2.6, 3.29, 3.83], "uncorrected_energy_eV": [0.0, 0.14, 1.46, 3.08, 2.27, 1.95, 1.86], "lengths_angstrom": {"Si219–H293": [1.47, 1.47, 1.43, 1.54, 1.99, 2.3, 2.31], "N246–H293": [2.64, 2.5, 2.05, 1.49, 1.04, 1.03, 1.05]}}}, "hydrogen's_vibrations_in_r²SCAN": {"moving_atoms_with_all_others_held": ["H293"], "harmonic_modes_per_cm": {"start": [757, 802, 2247], "top": ["1191i", 718, 1908], "end": [1114, 1258, 2720]}, "zero_point_energy_to_add_eV": {"barrier": {"H": -0.073, "D": -0.052}, "reverse_barrier": {"H": -0.153, "D": -0.108}, "reaction_energy": {"H": 0.08, "D": 0.056}}}, "rates": {"about": "Estimates as (kT/h) exp(−barrier/kT), with any zero-point term above, and with no entropy or tunnelling. They are for atoms that already lie as at that end, so the supply of a reactant isn't in them. A barrier under 0.15 eV has none, nor has a path with no top between its ends, or an end that is held or that lies over a dip. The isotope ratio is from the harmonic partition functions of the modes above. An error of 0.1 eV is a factor of 18 at 125 °C, and of 6 at 400 °C.", "forward at 125 °C": {"log10_per_second": {"HSE06": -25.8, "HISS": -27.9, "r²SCAN": -24.9}, "spread_in_decades": 3.0, "rate_over_that_with_D_for_every_moving_H": 2.0}, "forward at 400 °C": {"log10_per_second": {"HSE06": -9.7, "HISS": -11.0, "r²SCAN": -9.2}, "spread_in_decades": 1.8, "rate_over_that_with_D_for_every_moving_H": 1.7}, "reverse at 125 °C": {"log10_per_second": {"HSE06": -2.2, "HISS": -3.1, "r²SCAN": -0.5}, "spread_in_decades": 2.6, "rate_over_that_with_D_for_every_moving_H": 3.6}, "reverse at 400 °C": {"log10_per_second": {"HSE06": 4.2, "HISS": 3.7, "r²SCAN": 5.2}, "spread_in_decades": 1.5, "rate_over_that_with_D_for_every_moving_H": 2.2}}, "electrons_in_HSE06": {"gap of Al₀.₂₅Ga₀.₇₅N, eV": 3.72, "start": {"iao_charges": {"H293": -0.13, "Si219": 1.23, "Si189": 1.47, "Si167": 1.25, "N246": -1.06}}, "top": {"iao_charges": {"H293": 0.13, "Si219": 0.97, "Si189": 1.47, "Si167": 1.25, "N246": -1.05}, "localised orbitals over the valence edge of Al₀.₂₅Ga₀.₇₅N": [{"eV": 0.16, "spin": "both", "filling": 1.0, "largest_shares": {"N246": 0.18, "Si219": 0.14, "H293": 0.1, "N260": 0.06}}, {"eV": 3.71, "spin": "both", "filling": 0.0, "largest_shares": {"Si219": 0.31, "N246": 0.1, "H293": 0.1, "N10": 0.05}}]}, "end": {"iao_charges": {"H293": 0.29, "Si219": 0.67, "Si189": 1.47, "Si167": 1.25, "N246": -0.93}, "localised orbitals over the valence edge of Al₀.₂₅Ga₀.₇₅N": [{"eV": 0.83, "spin": "both", "filling": 1.0, "largest_shares": {"Si219": 0.53, "N10": 0.08}}]}}, "ends_in_HSE06": {"start": [{"atom": "H293", "bonds_angstrom": {"Si219": 1.471}}, {"atom": "Si219", "bonds_angstrom": {"H293": 1.471, "N244": 1.775, "N246": 1.785, "N10": 1.791}, "bond_angles_degrees": [98.5, 107.8, 108.8, 110.0, 110.9, 120.1]}, {"atom": "Si189", "bonds_angstrom": {"N257": 1.699, "N235": 1.734, "N177": 1.816, "N273": 1.844}, "bond_angles_degrees": [93.2, 98.9, 110.4, 114.7, 118.0, 118.3]}, {"atom": "Si167", "bonds_angstrom": {"H168": 1.473, "N259": 1.733, "N8": 1.799, "N5": 1.84}, "bond_angles_degrees": [93.2, 108.6, 109.5, 110.9, 113.1, 120.7]}, {"atom": "N246", "bonds_angstrom": {"Si219": 1.785, "Si209": 1.795, "Si230": 1.831}, "bond_angles_degrees": [110.0, 116.6, 132.6]}], "end": [{"atom": "H293", "bonds_angstrom": {"N246": 1.049}}, {"atom": "Si219", "bonds_angstrom": {"N10": 1.826, "N244": 1.826}, "bond_angles_degrees": [96.1]}, {"atom": "Si189", "bonds_angstrom": {"N257": 1.7, "N235": 1.73, "N177": 1.825, "N273": 1.839}, "bond_angles_degrees": [93.7, 97.9, 110.4, 114.2, 118.2, 119.1]}, {"atom": "Si167", "bonds_angstrom": {"H168": 1.473, "N259": 1.729, "N8": 1.794, "N5": 1.847}, "bond_angles_degrees": [93.2, 108.5, 109.2, 111.4, 113.5, 120.3]}, {"atom": "N246", "bonds_angstrom": {"H293": 1.049, "Si209": 1.822, "Si230": 1.863}, "bond_angles_degrees": [93.2, 96.5, 119.3]}]}, "near_atoms_in_HSE06_angstrom": {"start": {"H293": [-0.88, -1.11, 0.21], "N246": [0.9, 0.83, 0.41], "Si219": [0.41, -0.83, 0.86], "Si230": [0.04, 2.18, -0.48], "N252": [-1.15, 1.66, -1.69], "N244": [1.52, -2.19, 0.61], "N279": [2.2, -0.26, -1.9], "N10": [0.21, -0.98, 2.63], "Si209": [2.67, 1.03, 0.67], "H174": [-0.71, 2.25, 1.88], "N260": [1.24, 2.59, -1.62], "Si233": [1.9, 1.32, -2.56], "Si210": [1.32, -1.29, -3.0], "Ga26": [-1.19, 0.2, 3.3], "N254": [3.61, -0.38, 0.36], "Si189": [-1.99, -1.44, -2.71], "N173": [-0.46, 3.52, 0.41], "N235": [-2.18, -2.7, -1.53], "N3": [2.61, 1.22, 2.49], "N273": [-3.27, -0.37, -1.93], "Si192": [3.19, -1.86, 1.1], "Ga28": [1.99, -0.52, 3.38], "N8": [-3.06, -0.27, 2.73], "N175": [3.52, 2.16, -0.41], "Si190": [3.93, -0.54, -1.37], "Si195": [-3.66, -1.79, -1.02], "Ga25": [-0.21, -2.88, 3.23], "Si167": [-4.33, -0.09, 1.47]}, "top, those over 0.1 Å from the start": {"H293": [0.0, 0.0, 0.0], "N246": [0.89, 1.09, 0.43], "Si219": [0.26, -1.19, 0.96], "Si230": [0.07, 2.35, -0.48], "N244": [1.54, -2.29, 0.66], "N10": [0.19, -1.06, 2.69], "H174": [-0.69, 2.13, 1.88], "N173": [-0.45, 3.68, 0.4], "Ga25": [-0.21, -2.98, 3.3]}, "end, those over 0.1 Å from the start": {"H293": [1.14, 0.33, -0.57], "N246": [0.94, 0.87, 0.31], "Si219": [0.08, -1.14, 0.89], "Si230": [0.04, 2.28, -0.51]}}, "other_routes_in_r²SCAN": ["Its top lies 0.16 eV under the given one's, and in it N177–Si223 also forms."], "run_times": ["r²SCAN relaxation in our DFT code (292 atoms): 58 s on 16 vCPUs (AMD EPYC).", "r²SCAN single point with a search for lower states in our DFT code, 4 runs (292 atoms): 130 to 575 s each on 16 vCPUs (AMD EPYC, Intel Xeon).", "sketches of the reaction's routes from a model of springs: 9 s on 2 vCPUs (AMD EPYC).", "searches for saddles and their ends with a learned potential, and not DFT (292 atoms): 70 s on one shared H100.", "r²SCAN single point in our DFT code, 4 runs (292 atoms): 37 to 65 s each on 16 vCPUs (AMD EPYC, Intel Xeon, Intel Xeon 6975P-C).", "r²SCAN relaxation of a reaction's end in our DFT code, 8 runs (292 atoms): 100 to 195 s each on 16 vCPUs (AMD EPYC, Intel Xeon).", "r²SCAN elastic band in our DFT code, 2 runs (292 atoms): 796 to 1,874 s each on 16 vCPUs (AMD EPYC, Intel Xeon).", "HSE06 relaxation in our DFT code (292 atoms): 342 s on 16 vCPUs (AMD EPYC).", "HSE06 single point with a search for lower states in our DFT code (292 atoms): 37 s on one H200.", "HSE06 relaxation of a reaction's end in our DFT code, 2 runs (292 atoms): 405 to 482 s each on 16 vCPUs (AMD EPYC).", "HSE06 elastic band in our DFT code (292 atoms): 1,852 s on 32 vCPUs (AMD EPYC).", "HSE06 single point with a search for lower states in our DFT code, 3 runs (292 atoms): 784 to 2,309 s each on 32 vCPUs (AMD EPYC, Intel Xeon).", "HISS single point with a search for lower states in our DFT code, 3 runs (292 atoms): 616 to 838 s each on 32 vCPUs (AMD EPYC, Intel Xeon).", "HISS single point with a search for lower states in our DFT code (292 atoms): 59 s on one H200.", "r²SCAN displacements of hydrogen in our DFT code, 3 runs (292 atoms): 185 to 230 s each on 16 vCPUs (AMD EPYC, Intel Xeon)."]}